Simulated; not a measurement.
{"formula": "Ra2Ca2Bi2S", "space_group": "I4/mmm", "property": "orbital make-up of the electronic states", "method": {"name": "r²SCAN+rVV10, with Löwdin's projections of the states", "program": "our DFT code", "known_error": "In our tests on 61 crystals, our DFT code and VASP agreed within 0.05 eV on a centre and 1 point on a share nine times in ten, but another choice of orbitals often changes a share by 10 to 60% of itself, and typically moves a centre by 0.1 eV, or by 0.3 for an early metal's d and 0.7 for a metal's p."}, "notes": ["Our DFT code projects the states on free atoms' orbitals, made orthogonal by Löwdin's method, and our own script averages over energy, so counts and shares are approximate.", "A shell's centre is the mean energy of the middle 80% of its filled states, over all its element's atoms, and its marks are the means around their 10% and 90% points. Its count includes its share of the bonds, so a formally empty shell has one too.", "Energies are from the valence-band top, and states are counted down to −17 eV. A shell may have gaps between its marks, so its centre is a mean and needn't be a level. Weight in a distant band can pull a mark far out, and the centre too.", "The shares of the highest filled and the lowest empty state are means over any states that are degenerate with them. Those within 0.3 eV can differ, since a flatter band nearby can outweigh that state.", "The rest of the states lies in shells that aren't named, such as most elements' outer s, or in no orbital, as between the atoms. Most metals' empty p shells aren't projected on, so their neighbours' counts and shares take in part of that weight.", "The empty d shells of Ra and Ca are projected on for the shares, and not for the counts.", "The d shells of Ra and Ca are wide enough to take in part of the neighbours' states, so their weight in the filled states can be too high.", "These states are calculated without spin–orbit coupling, which would split Bi 6p, and could mix or swap the make-up of the band edges.", "The remaining notes are on the crystal's structure and ground state.", "Nearly all the compounds of Ra from which the hull is built are copies of like elements' compounds, so a missing competing phase is likelier than usual.", "The ground state's two gaps alone don't show whether spin–orbit coupling has inverted the bands.", "Without spin–orbit coupling, the gap in r²SCAN+rVV10 of a compound of Pb, Bi or Po can be far wider than the real one, as it is in PbTe and Bi₂Te₃.", "With spin–orbit coupling a gap in r²SCAN+rVV10 is usually too narrow, unless the bands are inverted, so it needn't be nearer the real one than the gap without."], "structure": {"cell": {"a": 5.306, "c": 18.61}, "sites": [["Ra", "4e", 0, 0, 0.1733], ["Ca", "4c", 0, 0.5, 0], ["Bi", "4e", 0, 0, 0.3762], ["S", "2a", 0, 0, 0]], "relaxed_in": "r²SCAN+rVV10", "starting_structure": "a guess, made by putting other elements into another crystal's structure, with its cell estimated from like compounds, by learned potentials and a fit to DFT's volumes"}, "values": {"filled_shells": {"Bi 6s": {"electrons_per_atom": 1.9, "centre_eV": -9.57, "lower_mark_eV": -10.0, "upper_mark_eV": -9.4}, "Bi 6p": {"electrons_per_atom": 4.9, "centre_eV": -1.07, "lower_mark_eV": -2.0, "upper_mark_eV": -0.5}, "S 3p": {"electrons_per_atom": 5.4, "centre_eV": -3.68, "lower_mark_eV": -4.3, "upper_mark_eV": -2.7}}, "shares_within_0.3_eV_of_the_valence_band_top_percent": {"Bi 6p": 77, "Ra 6d": 10, "S 3p": 5, "Ca 3d": 2, "the rest": 5}, "shares_within_0.3_eV_of_the_conduction_band_bottom_percent": {"Ra 6d": 82, "Ca 3d": 8, "Bi 6p": 5, "the rest": 5}, "shares_of_the_highest_filled_state_percent": {"Bi 6p": 92, "S 3p": 4, "the rest": 3}, "shares_of_the_lowest_empty_state_percent": {"Ra 6d": 84, "Ca 3d": 10, "the rest": 6}}, "ground_state": {"method": "r²SCAN+rVV10", "program": "our DFT code", "energy_above_hull_meV_per_atom": 0, "magnetic_order": "none"}, "run_times": {"this_property": ["Our DFT code, r²SCAN+rVV10 single point with density of states, 2 runs (7 atoms, 6×6×6 k-mesh, 11×11×11 k-mesh for the density of states): 20 to 34 s each on 16 vCPUs (Intel Xeon).", "Of these, the runs added for the analysis of the shells (methods run: r²SCAN+rVV10) used 5.3 vCPU-minutes.", "Of these, the runs added for the analysis of the band edges (methods run: r²SCAN+rVV10) used 9.1 vCPU-minutes.", "A calculation may also rest on runs that weren't added for it."]}}